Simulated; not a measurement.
{"formula": "Y8Si11", "space_group": "Imm2", "property": "dilute substitutional solute", "of": {"solute": "Ag"}, "method": {"name": "r²SCAN supercell, relaxed in a fixed cell and corrected for its strain", "program": "dft", "known_error": "In pure non-magnetic metals, plain r²SCAN missed 22 measured heats of solution by 0.13 eV on average and up to 0.5, 32 changes of volume by 0.6 Å³ and up to 3.8, with transition metals' the worst, and 18 bindings with a vacancy by 0.07 eV and up to 0.2, and all three heats at saturation were 0.3 to 0.7 eV too high; no compound was checked."}, "notes": ["An element's sites are numbered in the order in which the structure lists them."], "caution": "Some of these results are doubtful; see the notes after them.", "values": {"replaces": "Si", "site": ["Si", "2a", 0, 0, 0.5912], "heat_of_solution_from_its_element_eV": 0.26, "chemical_potential_of_the_replaced_atom_for_that_heat_from_its_element_eV": -0.2, "heat_of_solution_at_saturation_eV": 0.42, "change_of_volume_Å3_per_solute_atom": 7.8}, "structure": {"cell": {"a": 4.233, "b": 7.671, "c": 24.01}, "sites": [["Y", "2a", 0, 0, 0], ["Y", "2a", 0, 0, 0.2731], ["Y", "2b", 0, 0.5, 0.0046], ["Y", "2b", 0, 0.5, 0.2754], ["Y", "4d", 0, 0.2503, 0.8717], ["Y", "4d", 0, 0.2565, 0.1437], ["Si", "2a", 0, 0, 0.3973], ["Si", "2a", 0, 0, 0.5912], ["Si", "2a", 0, 0, 0.6893], ["Si", "2b", 0, 0.5, 0.3993], ["Si", "2b", 0, 0.5, 0.6805], ["Si", "4d", 0, 0.247, 0.4595], ["Si", "4d", 0, 0.256, 0.747], ["Si", "4d", 0, 0.2968, 0.5587]], "relaxed_in": "r²SCAN", "starting_structure": "a calculated one from the Open Quantum Materials Database"}, "ground_state": {"method": "r²SCAN", "program": "dft", "energy_above_hull_meV_per_atom": 4, "magnetic_order": "none"}, "notes_on_the_results": {"notes": ["One atom of Ag took the place of one of Si or Y in a supercell of 76 atoms that repeats every 11.4 Å, and the atoms were relaxed in the fixed cell. Each of 14 unlike sites was calculated.", "Its heat of solution on Si2 is 0.26 eV, counted from fcc Ag (space group Fm-3m). That is for the growth of the host that favours the solute most, with a chemical potential, counted from the element at 0 K, of −0.20 eV for Si, in equilibrium with solid Y₃Si₅ from our own calculations and solid YSi from the Materials Project. The heat would be 0.27 eV on Si8, 0.38 eV on Si6, 0.42 eV on Si5, 0.51 eV on Si3, 0.94 eV on Si1, 0.99 eV on Si4, 1.09 eV on Si7, 1.27 eV on Y5, 1.33 eV on Y4, 1.38 eV on Y2, 1.64 eV on Y1, 1.68 eV on Y6 and 1.93 eV on Y3, in the growth that favours each. At saturation the heat on Si2 is 0.42 eV, with chemical potentials, counted from the elements at 0 K, of −0.16 eV for Ag and −0.20 eV for Si, in equilibrium with solid Y₃Si₅ from our own calculations, solid YSi from the Materials Project and solid Y₂AgSi₃ (structure by analogy). That heat depends on how stable solid Y₃Si₅ and solid Y₂AgSi₃ really are, for which only a predicted structure was used. The higher the heat at saturation, the less dissolves.", "With the Ag on Si2, relaxing moves the nearest atoms: 3 Si by 0.05 Å outwards on average. The Ag ends 0.02 Å off the site, and as nearest neighbours has 3 Si at 2.41 to 2.46 Å. By the cell's stress and the host's bulk modulus, each atom of Ag would swell the crystal by 7.8 Å³, or 38% of a mean atom's volume. The Ag has next to no moment.", "On Si8 the Ag would change the volume by +4.4 Å³, and has 4 Si at 2.53 to 3.02 Å. On Si6 it would change the volume by +8.8 Å³, and has 3 Si at 2.44 to 2.50 Å. On Si5 it would change the volume by +4.9 Å³, and has 4 Si at 2.61 to 2.95 Å and 4 Y at 3.06 Å. On Si3 it would change the volume by +11.0 Å³, and has 3 Si at 2.36 to 2.45 Å. On Y5 it would change the volume by −4.6 Å³, ends 0.68 Å off the site, and has 3 Si at 2.64 to 2.75 Å.", "No site between the atoms was calculated. Each cell was relaxed again after the Ag had been pushed 0.3 Å off its place, so that no symmetry could hold it. That lowered the cell's energy by 0.23 eV for the lone Ag on Y3, and the results above are for that form. A lower form may still have been missed. Zero-point motion and the entropy of vibrations are left out."]}, "run_times": {"this_property": ["Choice of a supercell: 2 s on 16 vCPUs (Intel Xeon).", "r²SCAN single point, 33 runs: from 39 s (19 atoms, 384 k-points) to 5.6 min (76 atoms, 12 k-points, spin-polarised) on 16 vCPUs, summing to 78 min.", "r²SCAN relaxation in a fixed cell, 43 runs (76 atoms, 12 k-points): from 37 s (4 steps) to 1.7 min (8 steps) on 16 vCPUs (AMD EPYC), summing to 40 min.", "Together these used 31 vCPU-hours.", "Its runs, timed or not, include those on the perfect crystal, but not any shared ones behind its elements' energies and its competing phases."]}}